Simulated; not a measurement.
{"formula": "Na2LiAlF6", "space_group": "P2_1/c", "property": "effective masses", "method": {"name": "r²SCAN without spin–orbit coupling or phonons, as the bare bands' conductivity masses, averaged over each edge's carriers at 300 K", "program": "The DFT code and BoltzTraP2 26.3.1", "known_error": "We have no test on bands as narrow as its holes', whose masses depend strongly on the functional, and whose real carriers often hop as small polarons, while in our tests the electrons' masses of 12 semiconductors were 8% off HSE06's."}, "notes": ["A carrier's mass is the harmonic mean over directions.", "The distance to the next band is the least at one k-point, among the states within 0.1 eV of the edge.", "Coordinates of k are in the reciprocal axes of the conventional cell.", "The remaining notes are on the crystal's structure and ground state.", "The gap of a halide in r²SCAN is typically 25 to 35% too narrow, by our tests."], "caution": "Some of these results are doubtful; see the notes after them.", "values": {"electron_mass_mₑ": 0.6, "electron_masses_by_direction_mₑ": {"at 7° from a": 0.59, "across that direction": 0.6}, "electron_density_of_states_mass_mₑ": 0.59, "effective_density_of_conduction_states_at_300_K_per_cm3": 1.1e+19, "conduction_bottom_at": "Γ", "distance_to_the_next_conduction_band_eV": 2.82, "hole_mass_mₑ": 15, "hole_masses_by_direction_mₑ": {"at 7° from c": 13, "along b": 13, "at 7° from the normal to the bc plane": 22}, "hole_density_of_states_mass_mₑ": 24, "effective_density_of_valence_states_at_300_K_per_cm3": 3e+21, "valence_top_at": "near k = (0.09, 0, 0.11)", "distance_to_the_next_valence_band_eV": 0.0}, "structure": {"cell": {"a": 5.222, "b": 5.338, "c": 9.063, "beta": 125.05}, "sites": [["Na", "4e", 0.239, 0.0468, 0.7497], ["Li", "2a", 0, 0, 0], ["Al", "2d", 0.5, 0, 0.5], ["F", "4e", 0.1816, 0.1935, 0.4605], ["F", "4e", 0.2674, 0.7225, 0.457], ["F", "4e", 0.3432, 0.0217, 0.2636]], "relaxed_in": "r²SCAN", "starting_structure": "a measured one from the Crystallography Open Database"}, "ground_state": {"method": "r²SCAN", "program": "dft", "energy_above_hull_meV_per_atom": 0, "magnetic_order": "none"}, "notes_on_the_results": {"notes": ["The valence band comes within 0.02 eV of its top at Γ too.", "A check of the slopes at some points suggests that the interpolation makes the holes about 12% too heavy.", "The remaining notes are on the crystal's structure and ground state.", "Learned potentials relaxed some other structures of this formula and put them higher, and DFT didn't calculate them, so one may still be lower."]}, "run_times": {"this_property": ["r²SCAN single point with band energies, 5 runs (20 atoms, 48 k-points): from 5 s (bands at 78 k-points) to 13 s (bands at 287 k-points) on 16 vCPUs (AMD EPYC), summing to 46 s.", "r²SCAN single point with band energies (20 atoms, 48 k-points, bands at 1 k-point): 7 s on 4 vCPUs (AMD EPYC).", "BoltzTraP2, band interpolation and Boltzmann transport (20 atoms, 13 bands, 598 irreducible k-points): 9 s on 4 vCPUs (Intel Xeon).", "Together these used 13 vCPU-minutes."]}}